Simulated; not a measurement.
{"formula": "InP", "space_group": "F-43m", "property": "a structure, formation energy and energy above competing phases from up to four learned potentials", "method": {"name": "a look by learned potentials, starting from the crystal as relaxed in r²SCAN+rVV10", "program": "UPET 0.3.1; MACE 0.3.16; ASE 3.30", "run_in": "the learned potential PET-MAD", "as_run": ["Learned potentials relaxed the crystal again, with its symmetry kept, so the structure and all values here come from their relaxations and not from DFT's. They give no moments and no gap. This is PET-MAD's structure."], "in_general": "Up to four learned potentials, and not DFT, relax the crystal, its elements and its likeliest competing phases: PET-MAD 1.6 and PET-OMATPES, which learned r²SCAN, and PET-OMat and MACE-MPA-0, which learned PBE. The first that suits it gives the values. None has dispersion or tells magnetic orders apart. For nine in ten dense, nonmagnetic crystals, volume was within 1% of r²SCAN's, and energy above competing phases within 25 meV per atom. ASE relaxes each structure, and our own scripts compare their energies. A gas is taken as a solid, with a fixed correction to r²SCAN's gas in the potentials that learned that functional."}, "notes": ["potential | learned from | space group | volume (Å³ per atom) | formation energy (eV per atom) | height above the lowest mixture (meV per atom) | height above the formula's lowest other listed structure (meV per atom)", "Fixed settings of the potentials' relaxations of a crystal and its competing phases, unless a run says otherwise: BFGS moves the atoms and the cell together, in steps of up to 0.15 Å, until the forces are under 0.003 eV/Å or ten energies in a row lie within 0.04 meV per atom. It stops after 300 steps, or fewer in a cell of over 20 atoms, and has then settled only if its energy moved by under 2 meV per atom in the last fifth of those steps."], "values": {"volume_in_a_learned_potential_at_its_own_relaxed_structure_in_Å³_per_atom": 25.72, "formation_energy_in_a_learned_potential_at_its_own_relaxed_structures_in_eV_per_atom": -0.374, "energy_above_competing_phases_in_a_learned_potential_at_its_own_relaxed_structures_in_meV_per_atom": -287}, "structure": {"cell": {"a": 5.886}, "sites": [["In", "4a", 0, 0, 0], ["P", "4c", 0.25, 0.25, 0.25]], "relaxed_in": "r²SCAN+rVV10", "starting_structure": "a measured one from the Crystallography Open Database"}, "notes_on_the_results": {"notes": ["Learned potentials relaxed the crystal again, with its symmetry kept, so the structure and all values here come from their relaxations and not from DFT's. They give no moments and no gap. This is PET-MAD's structure.", "Relaxed InP: space group F-43m, 2 atoms in the primitive cell, 25.72 Å³ per atom, 4.71 g/cm³", "{\"group\": \"F-43m\", \"cell\": {\"a\": 5.903}, \"sites\": [[\"In\", \"4a\", 0, 0, 0], [\"P\", \"4c\", 0.25, 0.25, 0.25]]}", "Neighbours: In has 4 P at 2.56 Å [InP₄ tetrahedron]. P has 4 In at 2.56 Å.", "PET-MAD | r²SCAN | F-43m | 25.72 | −0.374 | −287 | −6", "PET-OMATPES | r²SCAN | F-43m | 25.75 | −0.369 | −279 | −2", "PET-OMat | PBE | F-43m | 26.45 | −0.231 | −175 | −2", "MACE-MPA-0 | PBE | F-43m | 26.72 | −0.230 | −194 | −3", "Each potential's energies are on its own scale. It relaxed the elements too, and the listed phases that were likeliest to compete: one compound of another formula and one other structure of this formula. In PET-MAD the energy above these competing phases is −287 meV per atom, which is the height above the mixture.", "In PET-MAD, PET-OMATPES and PET-OMat, the lowest mixture is 67% InP₃ (from the Materials Project, space group R-3m) and 33% elemental In (space group I4/mmm), by atoms. In MACE-MPA-0, it is 67% InP₃ (from the Materials Project, space group R-3m) and 33% elemental In (space group Fm-3m, relaxed from I4/mmm), by atoms. In each potential, the formula's lowest other listed structure is InP (from the Materials Project, space group P6_3mc).", "Relaxing the crystal took 2 steps in PET-MAD, 2 steps in PET-OMATPES (from PET-MAD's result), 3 steps in PET-OMat and 3 steps in MACE-MPA-0."]}, "run_times": {"this_calculation": ["The learned potentials MACE-MPA-0, PET-MAD, PET-OMat and PET-OMATPES, relaxation in each, 7 runs: from 16 s (2 atoms) to 30 s (8 atoms) on 4 vCPUs (AMD EPYC), summing to 2.7 min."]}}